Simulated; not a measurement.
{"formula": "CsSbS2", "space_group": "P2_1/c", "property": "relaxed structure and ground state", "method": {"name": "r²SCAN", "program": "dft", "spin_orbit_shift_from": {"band gap": "r²SCAN+SOC", "formation energy": "r²SCAN+SOC"}, "in_general": "The crystal is relaxed with density functional theory in a plane-wave PAW code, using r²SCAN, a meta-GGA functional, with spin. DFT starts from a learned potential's guess (PET-MAD or PET-OMat) where that lies near the starting structure, and from the starting structure too where the guess goes far. A few collinear magnetic orders are tried wherever a moment survives, and the relaxation keeps the starting symmetry unless such an order lowers it. All this is at 0 K, for perfectly ordered crystals, without zero-point energy, spin–orbit coupling, a Hubbard U or long-range dispersion forces."}, "values": {"volume_Å3_per_atom": 33.74, "density_g_per_cm3": 3.92, "formation_energy_eV_per_atom": -0.878, "cohesive_energy_eV_per_atom": 3.16, "band_gap_eV": 2.16, "least_direct_gap_eV": 2.3, "formation_energy_with_spin_orbit_eV_per_atom": -0.873, "band_gap_with_spin_orbit_eV": 2.14, "magnetic_order": "none"}, "structure": {"cell": {"a": 7.822, "b": 9.895, "c": 7.114, "beta": 101.36}, "sites": [["Cs", "4e", 0.1527, 0.072, 0.286], ["Sb", "4e", 0.3982, 0.6631, 0.3492], ["S", "4e", 0.1912, 0.7466, 0.5444], ["S", "4e", 0.3084, 0.066, 0.8053]], "relaxed_in": "r²SCAN", "starting_structure": "a measured one from the Crystallography Open Database", "before_relaxation": {"space_group": "P2_1/c", "cell": {"a": 7.715, "b": 9.784, "c": 7.059, "beta": 101.44}, "sites": [["Cs", "4e", 0.1556, 0.0738, 0.2877], ["Sb", "4e", 0.3987, 0.6651, 0.3505], ["S", "4e", 0.1885, 0.7451, 0.5447], ["S", "4e", 0.3118, 0.0662, 0.8022]]}}, "measured": ["Measured at an unlisted temperature: a = 7.715 Å, b = 9.784 Å, c = 7.059 Å and β = 101.44° (Doklady Akademii Nauk SSSR 251, 603, 1980; COD 1530125). The relaxed volume is 3.4% larger. In the measured cell, the relaxed fractional coordinates put every atom within 0.04 Å of its measured place."], "notes_on_the_results": {"notes": ["Relaxed CsSbS₂: space group P2_1/c, 16 atoms in the primitive cell, 33.74 Å³ per atom, 3.92 g/cm³", "Neighbours: Cs has 8 S at 3.63 to 3.85 Å [1 more S at 4.60 Å]. Sb has 4 S (3 at 2.38 to 2.60 and 1 at 3.16 Å) [SbS₃ trigonal pyramid]. S1 has 2 Sb at 2.47 and 2.60 Å (102° apart) and 4 Cs (2 at 3.63, 1 at 3.64 and 1 at 3.69 Å). S2 has 2 Sb at 2.38 and 3.16 Å (92° apart) and 4 Cs at 3.66 to 3.85 Å. The shortest Cs–Sb distance is 3.93 Å and Sb–Sb 3.95 Å.", "Formation energy: −0.878 eV per atom, from bcc Cs (space group Im-3m), rhombohedral Sb (space group R-3m) and orthorhombic S₈ (space group Fddd).", "Magnetism: no moments survive from a start with parallel spins.", "Band gap (r²SCAN): 2.16 eV, indirect, from a point near k = (0.52, 0.06, −0.29) to a point near k = (0.33, 0, 0). At their nearest, the two edges' k-points lie 0.28 Å⁻¹ apart. The least direct gap is 2.30 eV, at a point near k = (0.5, 0.28, 0). Here k is in the reciprocal axes of the conventional cell.", "Band gap in r²SCAN, with spin–orbit coupling: 2.14 eV, against 2.16 eV without it. With it the least direct gap is 2.27 eV.", "In r²SCAN the coupling raises the formation energy by 0.005 eV per atom, to −0.873."]}, "run_times": {"this_calculation": ["r²SCAN single point, 3 runs (16 atoms): from 11 s (12 k-points) to 27 s (72 k-points) on 4 vCPUs (Intel Xeon 6975P-C), summing to 54 s.", "r²SCAN relaxation (16 atoms, 20 k-points, 8 steps): 54 s on 4 vCPUs (Intel Xeon Platinum 8488C).", "r²SCAN single point with band energies, 3 runs (16 atoms, 20 k-points): from 16 s (bands at 19 k-points) to 38 s (bands at 66 k-points) on 4 vCPUs, summing to 78 s.", "r²SCAN+SOC single point with band energies (16 atoms, 12 k-points, bands at 15 k-points): 86 s on 4 vCPUs (Intel Xeon Platinum 8375C).", "Together these used 18 vCPU-minutes."]}}